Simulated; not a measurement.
{"material": "amorphous Lu₀.₆B₀.₄O₁.₅ on GaN", "family": "amorphous insulators on GaN and silicon carbide", "design": {"channel": "GaN", "host": "Lu", "guest": "B", "share": 0.4, "nitrogen": 0}, "what": "one cell of amorphous Lu₀.₆B₀.₄O₁.₅", "formula": "Lu26B18O66", "method": "Quenched from the melt with the learned potential PET-MAD, which also gave the vibrations, and relaxed with its cell in r²SCAN (our DFT code). The gap with vibrations is from one snapshot, so its difference from the gap at rest is noisy. A gap is at Γ. It passes over one filled level for every 20 anions, and up to as many empty ones that are spread over fewer than ten atoms. The optical permittivity is from r²SCAN in VASP.", "check_against_measurements": {"summary": "Barriers for holes were compared with 18 photoemission values from three groups, mostly of simple oxides on GaN. A change of insulator within one group's values was 0.63 eV off, against 1.03 eV for predicting no change, but among the metal oxides alone it was hardly better than predicting no change. Barriers for electrons failed the same check (1.6 eV off, no better than no change), and oxynitrides, the interface's own dipole and the other properties are unchecked.", "properties": {"barrier for holes": {"bar": "missed, with an error in a change of 0.63 eV, where 0.5 was allowed and predicting no change gives 1.03", "least_change_taken_as_resolved": "0.65 eV"}}, "failed": {"barrier for electrons": "an error in a change of 1.63 eV, against a bar of 0.50 and 1.60 for predicting no change"}}, "known_limit": "Against 12 measured cases on GaN and SiC, ten of this method's conduction edges were within about 0.8 eV, as often high as low. MgO's was about 3 eV too low, and that of an oxide of Al and Ti 1.5 eV too high. So a change in the barrier for electrons between insulators was no better than predicting none.", "caveats": ["By our own rule, a cell is partly crystallised if its cations' strongest Bragg peak is over half a perfect crystal's. Glassy ones have 0.15 to 0.4 of it, and some lie between.", "The hybrid's gaps of these glasses can miss those of real films by about 2 eV either way. Silica's is 9.9 eV against a measured 8.9 (Afanas'ev and Stesmans, 2000), and MgO's barriers on GaN are 2.3 eV for holes and 0.1 for electrons, against a measured 1.2 and 2.8 (Supardan and colleagues, 2019)."], "quench_ps": 13.8, "partly_crystallised": false, "density_g_cm3": 6.981, "optical_permittivity_zz": 3.037, "gap_ev": {"r2scan": 4.423, "hse06": 5.668, "dielectric_dependent_pbe0": 7.192, "dielectric_dependent_pbe0_with_vibrations": 6.93}, "cations": {"B": {"anions_around": 3.056, "median_bond_angstrom": 1.378}, "Lu": {"anions_around": 6.692, "median_bond_angstrom": 2.262}}, "largest_force_left_ev_angstrom": 0.046, "structure_from_learned_potential": {"lattice_angstrom": [[11.211, 0.0, 0.0], [0.0, 11.211, 0.0], [0.0, 0.0, 11.211]], "sites_fractional": [["B", 0.4744, 0.9036, 0.0086], ["O", 0.9094, 0.9047, 0.8417], ["O", 0.5848, 0.4695, 0.6717], ["Lu", 0.2039, 0.8763, 0.1542], ["O", 0.5685, 0.3184, 0.1889], ["Lu", 0.823, 0.2904, 0.4298], ["O", 0.2928, 0.4778, 0.9846], ["O", 0.515, 0.1706, 0.3404], ["Lu", 0.2251, 0.0002, 0.8727], ["O", 0.0532, 0.5471, 0.686], ["O", 0.9843, 0.17, 0.1249], ["O", 0.0778, 0.6097, 0.9353], ["O", 0.2939, 0.4155, 0.6567], ["Lu", 0.075, 0.0257, 0.4067], ["O", 0.1054, 0.8734, 0.7701], ["Lu", 0.7184, 0.9298, 0.8554], ["Lu", 0.4842, 0.6993, 0.3462], ["Lu", 0.7849, 0.6599, 0.4298], ["Lu", 0.4569, 0.1452, 0.9752], ["O", 0.5506, 0.8551, 0.7206], ["Lu", 0.4199, 0.4213, 0.2669], ["O", 0.8608, 0.4935, 0.7778], ["O", 0.35, 0.8578, 0.7863], ["Lu", 0.7678, 0.914, 0.27], ["O", 0.0984, 0.7578, 0.28], ["B", 0.9846, 0.7944, 0.2619], ["O", 0.3334, 0.7425, 0.2358], ["B", 0.7402, 0.623, 0.9078], ["O", 0.379, 0.2213, 0.1805], ["Lu", 0.2101, 0.4963, 0.8065], ["O", 0.1708, 0.1608, 0.4928], ["O", 0.7261, 0.7288, 0.8462], ["Lu", 0.2125, 0.6228, 0.348], ["Lu", 0.6825, 0.3742, 0.8056], ["Lu", 0.6733, 0.7029, 0.1133], ["O", 0.4932, 0.0597, 0.5185], ["B", 0.9806, 0.456, 0.4675], ["B", 0.9072, 0.8403, 0.5248], ["O", 0.1175, 0.3854, 0.0729], ["O", 0.3306, 0.3226, 0.4129], ["O", 0.2617, 0.9483, 0.4424], ["O", 0.7835, 0.2242, 0.7062], ["B", 0.5605, 0.0811, 0.4096], ["O", 0.3633, 0.9519, 0.0326], ["O", 0.7164, 0.162, 0.5153], ["Lu", 0.3821, 0.6456, 0.0601], ["B", 0.3075, 0.8427, 0.4771], ["O", 0.8108, 0.6084, 0.0084], ["O", 0.8701, 0.4897, 0.4299], ["O", 0.2586, 0.5026, 0.1878], ["B", 0.652, 0.3547, 0.2762], ["B", 0.012, 0.9479, 0.7964], ["O", 0.8042, 0.8735, 0.4662], ["B", 0.9166, 0.1451, 0.222], ["O", 0.4291, 0.823, 0.485], ["O", 0.0443, 0.0681, 0.8012], ["B", 0.5054, 0.1955, 0.207], ["O", 0.8094, 0.0872, 0.9416], ["O", 0.5181, 0.5786, 0.1797], ["O", 0.1975, 0.0612, 0.2511], ["O", 0.4824, 0.2315, 0.644], ["Lu", 0.0947, 0.7369, 0.6384], ["Lu", 0.6194, 0.888, 0.5413], ["O", 0.4288, 0.0375, 0.7194], ["O", 0.0303, 0.7887, 0.0512], ["O", 0.274, 0.1725, 0.9342], ["Lu", 0.9316, 0.9626, 0.0427], ["O", 0.8099, 0.0884, 0.1969], ["Lu", 0.177, 0.1815, 0.1001], ["B", 0.4717, 0.1169, 0.63], ["O", 0.972, 0.92, 0.248], ["O", 0.617, 0.9852, 0.3693], ["O", 0.9153, 0.7223, 0.5576], ["O", 0.8839, 0.73, 0.2736], ["O", 0.6484, 0.5434, 0.8918], ["Lu", 0.1771, 0.3425, 0.5287], ["O", 0.2469, 0.6758, 0.7454], ["B", 0.9759, 0.4773, 0.7489], ["B", 0.2183, 0.4536, 0.0792], ["O", 0.7612, 0.869, 0.0808], ["B", 0.4499, 0.9163, 0.743], ["O", 0.5127, 0.7951, 0.0501], ["B", 0.3398, 0.7295, 0.7967], ["O", 0.0899, 0.502, 0.4362], ["O", 0.8303, 0.3307, 0.9554], ["O", 0.4282, 0.6658, 0.8484], ["O", 0.7088, 0.0229, 0.6763], ["Lu", 0.4575, 0.4022, 0.5544], ["O", 0.0033, 0.9104, 0.5427], ["O", 0.9467, 0.167, 0.3398], ["Lu", 0.3201, 0.1312, 0.379], ["O", 0.229, 0.7471, 0.5002], ["O", 0.6356, 0.6971, 0.5442], ["O", 0.9809, 0.3478, 0.5289], ["O", 0.5928, 0.2578, 0.9239], ["Lu", 0.7238, 0.2136, 0.0654], ["O", 0.6103, 0.4017, 0.3796], ["O", 0.7668, 0.3285, 0.2484], ["B", 0.1059, 0.7147, 0.9923], ["O", 0.5438, 0.9722, 0.9331], ["O", 0.2266, 0.7463, 0.0022], ["B", 0.7353, 0.1347, 0.6326], ["O", 0.0363, 0.3844, 0.8165], ["O", 0.6603, 0.747, 0.2962], ["O", 0.3925, 0.5485, 0.4109], ["Lu", 0.5869, 0.6484, 0.7314], ["O", 0.5615, 0.114, 0.134], ["Lu", 0.9184, 0.2084, 0.8362], ["Lu", 0.9498, 0.4747, 0.9847], ["O", 0.1247, 0.0046, 0.0279]]}, "structure_after_r2scan": {"lattice_angstrom": [[11.419, 0.138, 0.106], [0.138, 11.254, 0.42], [0.106, 0.42, 10.753]], "sites_fractional": [["B", 0.4669, 0.9068, 0.0032], ["O", 0.9021, 0.9055, 0.8211], ["O", 0.5623, 0.4777, 0.6883], ["Lu", 0.2046, 0.8753, 0.1546], ["O", 0.6096, 0.3607, 0.1521], ["Lu", 0.8223, 0.304, 0.4226], ["O", 0.3136, 0.474, 0.0073], ["O", 0.5197, 0.1912, 0.3187], ["Lu", 0.2191, 0.0046, 0.857], ["O", 0.0424, 0.5463, 0.7228], ["O", 0.9882, 0.2087, 0.12], ["O", 0.0618, 0.5836, 0.9888], ["O", 0.2655, 0.4013, 0.687], ["Lu", 0.0741, 0.0282, 0.4047], ["O", 0.1031, 0.8748, 0.7679], ["Lu", 0.7161, 0.9358, 0.8617], ["Lu", 0.4935, 0.6941, 0.3592], ["Lu", 0.7875, 0.6634, 0.4418], ["Lu", 0.4595, 0.1586, 0.9011], ["O", 0.5379, 0.8523, 0.7202], ["Lu", 0.4574, 0.4112, 0.2861], ["O", 0.8923, 0.3978, 0.7024], ["O", 0.3352, 0.8414, 0.7808], ["Lu", 0.7717, 0.9242, 0.2701], ["O", 0.0995, 0.7556, 0.2902], ["B", 0.989, 0.7995, 0.2686], ["O", 0.3374, 0.7449, 0.2488], ["B", 0.7593, 0.6226, 0.9095], ["O", 0.3629, 0.2352, 0.1926], ["Lu", 0.1933, 0.4812, 0.851], ["O", 0.168, 0.1591, 0.4885], ["O", 0.699, 0.7335, 0.8938], ["Lu", 0.2256, 0.622, 0.3617], ["Lu", 0.7046, 0.3801, 0.7691], ["Lu", 0.6757, 0.7137, 0.1104], ["O", 0.4827, 0.0734, 0.5179], ["B", 0.9881, 0.4547, 0.4594], ["B", 0.9, 0.8391, 0.5351], ["O", 0.1476, 0.3771, 0.1056], ["O", 0.3466, 0.312, 0.4445], ["O", 0.2539, 0.948, 0.4691], ["O", 0.7771, 0.2214, 0.6483], ["B", 0.5864, 0.1142, 0.4058], ["O", 0.3503, 0.9408, 0.0145], ["O", 0.6732, 0.1719, 0.4784], ["Lu", 0.3841, 0.6476, 0.074], ["B", 0.3056, 0.84, 0.4896], ["O", 0.8016, 0.5834, 0.0232], ["O", 0.8788, 0.4974, 0.4304], ["O", 0.2818, 0.4964, 0.2173], ["B", 0.6908, 0.3854, 0.2362], ["B", 0.0072, 0.9485, 0.7809], ["O", 0.7978, 0.8778, 0.4773], ["B", 0.9138, 0.1601, 0.211], ["O", 0.4265, 0.826, 0.4839], ["O", 0.0353, 0.0695, 0.7829], ["B", 0.4743, 0.1851, 0.1944], ["O", 0.8044, 0.093, 0.919], ["O", 0.5265, 0.5879, 0.1935], ["O", 0.2063, 0.0535, 0.2514], ["O", 0.474, 0.2173, 0.6773], ["Lu", 0.0906, 0.7288, 0.6514], ["Lu", 0.6053, 0.8911, 0.5305], ["O", 0.4054, 0.0256, 0.7227], ["O", 0.0174, 0.7865, 0.05], ["O", 0.2736, 0.1773, 0.9144], ["Lu", 0.9353, 0.961, 0.0288], ["O", 0.8168, 0.1002, 0.1748], ["Lu", 0.1831, 0.1823, 0.0931], ["B", 0.4594, 0.1111, 0.6352], ["O", 0.9775, 0.9255, 0.2445], ["O", 0.6209, 0.0072, 0.3608], ["O", 0.9078, 0.7207, 0.5774], ["O", 0.8869, 0.7422, 0.2863], ["O", 0.7446, 0.5571, 0.8106], ["Lu", 0.1771, 0.333, 0.5341], ["O", 0.2375, 0.6588, 0.7723], ["B", 0.9832, 0.4461, 0.7561], ["B", 0.2436, 0.4463, 0.1107], ["O", 0.7617, 0.8836, 0.0746], ["B", 0.4331, 0.9024, 0.7409], ["O", 0.5089, 0.8007, 0.0551], ["B", 0.3321, 0.7146, 0.8068], ["O", 0.0942, 0.5103, 0.4526], ["O", 0.8215, 0.3345, 0.9392], ["O", 0.4275, 0.6594, 0.8601], ["O", 0.6845, 0.028, 0.6598], ["Lu", 0.4277, 0.4035, 0.5965], ["O", 0.9977, 0.9037, 0.5418], ["O", 0.9322, 0.1603, 0.3381], ["Lu", 0.3243, 0.1254, 0.3899], ["O", 0.2362, 0.7392, 0.5155], ["O", 0.6289, 0.698, 0.5479], ["O", 0.9939, 0.3336, 0.4905], ["O", 0.6, 0.2694, 0.8871], ["Lu", 0.7064, 0.2206, 0.0457], ["O", 0.6557, 0.4108, 0.3557], ["O", 0.8104, 0.3622, 0.2139], ["B", 0.0915, 0.6951, 0.0204], ["O", 0.5389, 0.9805, 0.9278], ["O", 0.211, 0.7223, 0.0303], ["B", 0.7104, 0.1349, 0.6025], ["O", 0.0343, 0.3711, 0.8576], ["O", 0.662, 0.7623, 0.302], ["O", 0.4084, 0.5373, 0.4336], ["Lu", 0.5876, 0.6525, 0.74], ["O", 0.5296, 0.1378, 0.1001], ["Lu", 0.9129, 0.2151, 0.8094], ["Lu", 0.9424, 0.4254, 0.0472], ["O", 0.1202, 0.0108, 0.0224]]}, "run_times": ["r²SCAN and HSE06 on the channel's crystal in our DFT code (4 atoms): 11 s on 16 vCPUs (Intel Xeon).", "melt, quench and vibrations of the glass with PET-MAD, 6 runs (110 atoms): 1,332 to 1,595 s each on 4 vCPUs (Intel Xeon).", "r²SCAN relaxation of the glass in our DFT code, 6 runs (110 atoms): 280 to 858 s each on 16 vCPUs (AMD EPYC, Intel Xeon).", "levels of the glass in our DFT code, once with HSE06 and twice with dielectric-dependent PBE0, 6 runs (110 atoms): 381 to 965 s each on 16 vCPUs (AMD EPYC).", "melt and quench of the insulator on the channel with PET-MAD, 10 runs (292 atoms): 625 to 1,617 s each on 16 vCPUs (AMD EPYC, Intel Xeon).", "r²SCAN relaxation of the stack in our DFT code, 10 runs (382 atoms): 405 to 1,463 s each on 16 vCPUs (AMD EPYC, Intel Xeon)."]}